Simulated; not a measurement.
{"formula": "V3NiAu", "space_group": "I4mm", "property": "magnetocrystalline anisotropy and orbital moments", "method": {"name": "r²SCAN with spin–orbit coupling, in the projected form, by second variation, summed by tetrahedra", "program": "dft", "known_error": "On 20 ferromagnetic metals in our tests, given their measured structures and orders, it had the measured easy direction for 16 and the anisotropy constant within a factor of two for 10, but another order can reverse its sign. r²SCAN has no unique form for spins that can tilt. On 60 random magnets with small cells, in the DFT code but with smearing, older PAW data and coarser k-meshes, the spin–orbit part in its multicollinear form, which we trust less, differed from the projected form's by a median of 21%, and had the other sign for 6. In the projected form, second variation came within 10% of self-consistent runs for 56 of the 58 of those that had both."}, "notes": ["In the calculated order, spins are opposed in all of the V1–V2 pairs at 2.86 Å and in all of the V1–V1 pairs at 3.04 Å. An element's sites are numbered as they come in the structure. The real crystal's pattern can be another.", "With so heavy an element, second variation can be a third off a self-consistent result.", "The anisotropy is for 0 K, and includes the dipolar energy. We haven't tested the orbital moments against measurements.", "The remaining notes are on the crystal's structure and ground state.", "r²SCAN can give a metal moments that are too large, or that the real one lacks, and can choose the wrong order."], "values": {"anisotropy_constant_MJ_per_m3": 0.8, "anisotropy_energy_meV_per_magnetic_atom": 0.17, "easy_axis": "c", "hard_axis": "[1 −1 0]", "direction_is_clear_of_the_k_point_error": true, "orbital_moments_μB": {"spins along c": {"V1": -0.013, "V2": -0.003, "Ni": 0.01}, "spins along [110]": {"V1": -0.018, "V2": -0.007, "Ni": 0.009}}}, "structure": {"cell": {"a": 3.04, "c": 14.673}, "sites": [["V", "2a", 0, 0, 0], ["V", "2a", 0, 0, 0.1947], ["V", "2a", 0, 0, 0.5945], ["Ni", "2a", 0, 0, 0.7769], ["Au", "2a", 0, 0, 0.3871]], "relaxed_in": "r²SCAN", "starting_structure": "a calculated one from the Open Quantum Materials Database"}, "ground_state": {"method": "r²SCAN", "program": "dft", "energy_above_hull_meV_per_atom": 45, "magnetic_order": "antiferromagnetic", "kind_of_order_is_decided_in_this_method": false}, "notes_on_the_results": {"notes": ["Spin–orbit coupling is added to the collinear state by second variation. In r²SCAN the spin moments within atomic spheres are V1 ±1.23, V2 ±0.75, Ni ±0.10 μB.", "The easiest direction is c. Spins along [110] cost 0.169 meV per magnetic atom more, and along [1 −1 0], the hardest, 0.190. The barrier between the first two is K = 0.80 MJ/m³, to within about 0.10 from the k-points and how they are summed. The order has less symmetry than the crystal, and this is for the domain whose spins are reversed by the shortest step along [1 −1 1] and kept by that along [111].", "In meV per magnetic atom, the energy along [110] less that along c is made of +0.147 from spin–orbit coupling in second variation with smearing, +0.021 from removing the smearing and +0.001 from the dipolar fields between the atoms (without a sample's shape). Half the change in each element's spin–orbit energy is V −0.018, Ni +0.022, Au +0.131. That splits what two elements cause together equally between them, and would add up to the first part if second order were exact.", "Orbital moments are means over a site's atoms, projected on orthogonalised (Löwdin) atomic orbitals, in second variation, and positive where parallel to the atom's spin.", "The dipolar part is summed over the spin density of the run without spin–orbit coupling. It leaves out each atom's field on itself, taking an atom to be all the points that lie nearest to it.", "In its projected form, r²SCAN sees the spin density only along the direction that is being tested, so a tilt of the spins away from that direction has no exchange field.", "The finest k-mesh has 2,304 points. The directions' energies are summed on it by tetrahedra, which have no smearing but converge more slowly with the k-mesh. The density, the spin and orbital moments and the elements' shares have a Gaussian smearing of 0.1 eV. The PAW data and the cutoff, of 528 eV, are the defaults of the DFT code."]}, "run_times": {"this_property": ["r²SCAN single point (10 atoms, 288 k-points, spin-polarised): 25 s on 4 vCPUs (Intel Xeon).", "NumPy and SciPy, dipolar sum over the spin density: 3 s on 4 vCPUs (Intel Xeon).", "r²SCAN single point with force-theorem magnetic anisotropy, continued from the converged state (10 atoms, 288 k-points, 2,304-point k-mesh for the non-self-consistent bands, spin-polarised): 5.9 min on 4 vCPUs (Intel Xeon).", "Together these used 25 vCPU-minutes."]}}